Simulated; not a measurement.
{"formula": "CaAg4In2Ga", "space_group": "R-3m", "property": "relaxed structure and formation energy", "method": {"name": "r²SCAN", "program": "dft", "known_error": "On alloys and other crystals with few anions or none in our tests, it missed measured formation enthalpies by 0.05 eV per atom and volumes by 1.5% on average. Its competing phases and elements may have used any of our builds. Put on one zero, their energies agreed within 0.13 meV per atom in nine of ten, but about one magnetic run in fifty ended in another state."}, "notes": ["A learned potential took the relaxation's first steps, and DFT finished it. No distortion of lower symmetry was looked for, except any that an order of spins or orbitals brings, so the crystal may be unstable against one.", "The hull is built from a list of measured and predicted phases of these elements, in the same method. Most of those were relaxed by a learned potential and then loosely by DFT, which in a few left the potential's cell as it was.", "In our tests the cohesive energies of 22 transition metals missed by 0.4 eV per atom on average, and a compound carries its elements' errors in proportion.", "The states at the Fermi level are averaged over about 0.1 eV.", "A label such as Ag1 counts that element's sites, in the structure's order.", "The formation energy is relative to fcc Ca, fcc Ag, tetragonal In and α-Ga.", "Our list of phases has no other structure of this formula, so none was compared."], "values": {"formation_energy_eV_per_atom": -0.119, "energy_above_hull_meV_per_atom": 136, "cohesive_energy_eV_per_atom": 2.77, "band_gap_eV": 0.0, "states_at_fermi_level_per_eV_per_atom": 0.36, "unenhanced_sommerfeld_coefficient_mJ_per_K2_per_mol_of_atoms": 0.84, "density_g_per_cm3": 7.64, "volume_Å3_per_atom": 20.95, "magnetic_order": "none", "dimensions_of_bonding": 3, "is_polar": false, "nearest_neighbours_Å": {"Ag–Ga": 2.66, "Ag–In": 2.74, "Ca–Ag": 3.21}, "neighbours": {"Ca": "8 Ag (6 at 3.21 and 2 at 3.56 Å) and 6 In at 3.42 Å", "Ag1": "3 Ga at 2.84 Å, 4 In (3 at 3.09 and 1 at 3.12 Å), 6 Ag (3 at 3.17 and 3 at 3.28 Å) and 1 Ca at 3.56 Å", "Ag2": "1 Ga at 2.66 Å, 3 In at 2.74 Å, 3 Ca at 3.21 Å and 3 Ag at 3.28 Å", "In": "7 Ag (3 at 2.74, 3 at 3.09 and 1 at 3.12 Å) and 3 Ca at 3.42 Å", "Ga": "8 Ag (2 at 2.66 and 6 at 2.84 Å) [cube]"}, "shortest_distances_of_other_pairs_Å": {"In–Ga": 3.56}, "lowest_mixture_of_other_formulas": [{"formula": "Ag5In", "space_group": "C2/m", "share_of_atoms": 0.516, "formation_energy_eV_per_atom": -0.04, "structure_is_from": "Alexandria"}, {"formula": "CaIn2", "space_group": "P6_3/mmc", "share_of_atoms": 0.234, "formation_energy_eV_per_atom": -0.594, "structure_is_from": "the Materials Project"}, {"formula": "Ca3Ag3Ga8", "space_group": "Immm", "share_of_atoms": 0.219, "formation_energy_eV_per_atom": -0.429, "structure_is_from": "OQMD"}, {"formula": "Ag3In", "space_group": "Pmmn", "share_of_atoms": 0.031, "formation_energy_eV_per_atom": -0.054, "structure_is_by_analogy": true}], "energy_above_that_mixture_meV_per_atom": 136}, "structure": {"cell": {"a": 4.703, "c": 26.25}, "sites": [["Ca", "3a", 0, 0, 0], ["Ag", "6c", 0, 0, 0.1355], ["Ag", "6c", 0, 0, 0.3987], ["In", "6c", 0, 0, 0.2543], ["Ga", "3b", 0, 0, 0.5]], "relaxed_in": "r²SCAN", "before_relaxation": {"source": "a calculated one from the Alexandria database", "space_group": "R-3m", "cell": {"a": 4.79, "c": 25.753}, "sites": [["Ca", "3a", 0, 0, 0], ["Ag", "6c", 0, 0, 0.1338], ["Ag", "6c", 0, 0, 0.3939], ["In", "6c", 0, 0, 0.2559], ["Ga", "3b", 0, 0, 0.5]]}}, "notes_on_the_results": {"notes": ["No lower state came from starting with parallel spins."]}, "run_times": {"relaxation_and_ground_state": ["The learned potential PET-MAD, first guess at the structure, which DFT may not use (8 atoms): 13 s on 4 vCPUs (AMD EPYC).", "r²SCAN single point, 5 runs (8 atoms): from 6 s (242 k-points, light settings) to 35 s (242 k-points, spin-polarised, light settings) on 4 vCPUs, summing to 69 s.", "r²SCAN relaxation (8 atoms, 256 k-points, 7 steps): 7 s on 16 vCPUs (AMD EPYC).", "r²SCAN single point with band energies (8 atoms, 338 k-points, bands at 154 k-points): 7 s on 16 vCPUs (AMD EPYC).", "Together these used 9.2 vCPU-minutes."]}}